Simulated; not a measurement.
{"formula": "CaCr2O4", "space_group": "Pnma", "property": "a calculation that gave no result", "of": {"calculation": "magnetocrystalline anisotropy", "settings": {"functional": "r2SCAN", "self-consistent": false}}, "method": {"name": "magnetocrystalline anisotropy, for the crystal as relaxed in r²SCAN+U (U = 1 eV on Cr)", "program": "dft"}, "notes": ["The remaining notes are on the crystal's structure and ground state.", "In our tests on oxides, the gap in r²SCAN with a U missed measured ones by 0.5 eV on average, and was about as often too wide as too narrow.", "r²SCAN+U can choose the wrong magnetic order, or give one to a crystal that really has none."], "structure": {"cell": {"a": 9.091, "b": 2.967, "c": 10.64}, "sites": [["Ca", "4c", 0.2404, 0.25, 0.1594], ["Cr", "4c", 0.0596, 0.25, 0.3871], ["Cr", "4c", 0.0836, 0.25, 0.8991], ["O", "4c", 0.0827, 0.25, 0.573], ["O", "4c", 0.2977, 0.25, 0.839], ["O", "4c", 0.3833, 0.25, 0.525], ["O", "4c", 0.4726, 0.25, 0.2852]], "relaxed_in": "r²SCAN+U (U = 1 eV on Cr)", "starting_structure": "a measured one from the Crystallography Open Database"}, "ground_state": {"method": "r²SCAN+U", "program": "dft", "energy_above_hull_meV_per_atom": 0, "magnetic_order": "antiferromagnetic"}, "notes_on_the_results": {"notes": ["The anisotropy is not settled, since the spins' response to spin–orbit coupling comes out unstable. An unstable response may be the method's fault, or the calculated collinear order may be no minimum."]}, "run_times": {"this_calculation": ["r²SCAN single point with force-theorem magnetic anisotropy, stopped by an error, 3 runs (56 atoms, 24 k-points, spin-polarised): 2.0 to 5.6 min each on 16 vCPUs (AMD EPYC), summing to 10 min."]}}